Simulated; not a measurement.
{"property": "binding of a point defect to a dislocation", "host": "AlAs", "host_structure": "zinc-blende", "dislocation": "30° Shockley partial", "burgers_vector": "1/6⟨112⟩, 2.32 Å long", "line": "⟨110⟩", "glide_plane": "{111}", "core": "As core", "form": "glide set, with its core atoms paired along the line", "defect": "interstitial Ni", "series": ["Interstitials at the 30° Shockley partial (As core) in AlAs, by defect", "Interstitial Ni at the dislocations of AlAs, by dislocation"], "definition": "The defect's energy in the perfect crystal less that at its best place found at the core, each over the same cell without it, so that a positive value means attraction. The defect is defined by the atoms added and removed, and may take any shape. The main value has the Fermi level at the middle of each method's own gap, and on each side the charge that HSE06 makes stable there, among those found. The cores' own bands keep their filling.", "cell": "A periodic cell of 576 atoms, 16.1 Å long along the line, has two straight dislocations of opposite sign, joined by a ribbon of intrinsic stacking fault. Each lies 19 Å from the nearest other, and the cell was strained to cancel its mean stress, except along the line. The two cores are chemically unlike, and can carry opposite charges, which shifts each one's electrostatic potential. One dislocation takes the defect.", "method": "Plane-wave PAW DFT in our DFT code, at 0 K, with no vibrations or spin–orbit coupling. Every run has a cutoff of 330 eV (the middle of its fade, and below the program's default for many elements), with our DFT code's larger frozen core for As, and Gaussian smearing of 0.01 eV. r²SCAN relaxed the structures, at its own lattice. The values in HSE06 and a dielectric-dependent r²SCAN hybrid (12.1% exact exchange, which is 1/ε∞ in r²SCAN) are single points on those. Each supercell's energy follows our DFT code's search for lower electronic states, magnetic ones included. The reference is a perfect supercell of 576 atoms with the same length along the line. Forces are under 0.02 eV/Å, at the k-point (¼, ¼, ¼). Charged cells have Kumagai and Oba's correction, with r²SCAN's static permittivity (a mean of 10.3), and the two cells are aligned by the potential at the atoms farthest from the cores. A charge counts only where our own test finds its carriers bound to the defect, and not spread through the cell or along a core. A carrier that only a hybrid's own relaxation would trap is missed.", "search": "At the core the learned potential PET-OMat made 96 relaxations, from unlike hollows and other places and from random leaps. At each charge of the main search another learned potential relaxed 76 starts. In 248 more in all, the interstitial had changed places with a near atom. DFT relaxed 33 structures: the lowest of those, and at other charges its own lowest, and some for their likeness to the crystal's best. The perfect crystal was searched likewise, with 11 in DFT.", "known_errors": "This kind of calculation missed its small check against measurements. In Si, r²SCAN binds neutral O 44% and neutral B 90% more strongly than measured, and neutral Au 53% more weakly, though measurements average over sites. A weaker check of sites, mostly against images of nitride alloys, passed with 9 of 10: in eight cases in GaN, AlN and diamond (four from one experiment) r²SCAN puts the solute on the observed side of the core, as its size alone would, and in GaN it picks the dislocation that gathers more Al, but not the one that gathers more Mg. Binding energies in other hosts, and the charge levels, are unchecked. In 15 repeats, a cell with 1.8 times the atoms changed r²SCAN's binding by 0.025 eV (3%) on average, and by up to 0.08 eV (20%) for a charged dopant in GaAs. In 5, a longer line changed it by 0.016 eV (1%) on average. In 29 random cases, two searches from different seeds, one twice as wide and neither with exchanges of atoms, gave main values within 0.05 eV in 25. For a vacancy and an interstitial in SiC they differed by 0.6 and 0.7 eV (19 and 66%). In 6 cases the energy at some charge differed by over 0.1 eV, so the other charges and the levels are less sure. On 67 bindings in 14 semiconductors, r²SCAN in VASP differed by 0.024 eV (2%) on average, and at most by 0.18 eV (43%), for Cu in InP. That leaves out five in which VASP ended in another spin state, and those in which it gave no value. In 58 tests of r²SCAN, PBEsol and RPBE on small cells, these settings gave forces within 0.5% of those at 600 eV with the default cores.", "doubts": ["A charged defect's binding here includes the electrostatic potential of a charged line, which depends on the distance to the other core, and in a real crystal on its screening."], "charge": {"at_the_core": -1, "in_the_perfect_crystal": 0}, "binding_energy_eV": {"r²SCAN": 0.79, "HSE06": 0.89, "dielectric-dependent r²SCAN hybrid": 0.93}, "agreement": "All find attraction. They span 0.14 eV, or 16% of their mean size.", "by_charge": {"+2": {"r²SCAN at the core": "changes the other dislocation's bonds, probably by passing carriers to it", "r²SCAN in the perfect crystal": "4 As + 6 Al at 2.41–2.97 Å, 2.0 μB, and metastable, as freeing carriers to a band gains 0.21 eV"}, "+1": {"r²SCAN at the core": "leaves holes in a band", "r²SCAN in the perfect crystal": "3 As + 3 Al at 2.32–2.57 Å, 1.0 μB"}, "0": {"r²SCAN at the core": "4 As + 4 Al at 2.29–2.76 Å, 0.0 μB", "r²SCAN in the perfect crystal": "3 As + 3 Al at 2.38–2.46 Å, 0.0 μB", "binding_eV": {"r²SCAN": 0.59, "HSE06": 0.4}}, "−1": {"r²SCAN at the core": "2 As + 3 Al at 2.25–2.63 Å, 1.0 μB", "r²SCAN in the perfect crystal": "leaves electrons in a band"}, "−2": {"r²SCAN at the core": "2 As + 3 Al at 2.29–2.67 Å, 0.0 μB, but not stable while the clean core is neutral, so the core itself may hold these carriers", "r²SCAN in the perfect crystal": "4 Al + 3 As at 2.34–2.46 Å, 0.0 μB, and metastable, as freeing carriers to a band gains 0.47 eV"}, "−3": {"r²SCAN at the core": "2 As + 3 Al at 2.25–2.62 Å, 1.0 μB, but not stable while the clean core is neutral, so the core itself may hold these carriers", "r²SCAN in the perfect crystal": "not calculated"}}, "charge_levels": {"about": "Transitions between the charges that count, in eV above the perfect crystal's valence edge, so with no shallow, hydrogen-like ones. HSE06 has only the charges that r²SCAN makes stable, or nearly so, in or near its gap, at the core or in the crystal. The core's are given only within the window in which the clean core stays neutral, as judged by the clean array's bands and by opening a bond to trap two carriers.", "r²SCAN": {"crystal's_gap": 1.81, "in_the_perfect_crystal": {"+1/0": 0.39}, "window": [0.69, 1.05], "at_the_core": "none found", "binding_eV_with_the_Fermi_level_at_the_window's_ends": [0.59, 0.94]}, "HSE06": {"crystal's_gap": 2.09, "in_the_perfect_crystal": {"+1/0": 0.89}, "window": [0.68, 1.34], "at_the_core": "none found", "binding_eV_with_the_Fermi_level_at_the_window's_ends": [0.31, 1.18]}}, "by_place": {"about": "r²SCAN's binding at each unlike place that it relaxed, with the charge 0 there and in the perfect crystal. It leaves out 2 where the defect didn't hold that charge or the other dislocation changed, which may be lower.", "columns": ["x from the core's middle (Å)", "y", "the clean site's volume (% over the crystal's)", "nearest atoms", "binding (eV)"], "rows": [[0.9, -1.8, 0.1, "4 As + 4 Al at 2.29–2.76 Å", 0.59], [-0.1, 1.2, 4.0, "3 As + 3 Al at 2.29–2.55 Å", 0.5], [-0.2, 1.2, 4.3, "3 As + 3 Al at 2.31–2.54 Å", 0.48], [-3.6, 1.2, 3.6, "3 As + 4 Al at 2.26–2.78 Å", 0.4], [-3.6, 1.3, 0.0, "3 As + 4 Al at 2.29–2.60 Å", 0.35]]}, "structures_in_r²SCAN": {"about": "Of the main states. Atoms are given in Å from the guest, with z along the line, and at the core y normal to {111}. The crystal's nearest neighbours are 2.46 Å apart. An interstitial's clean site is the six nearest atoms of the clean cell. A Löwdin charge depends on its basis, and suits only a comparison of the two places.", "clean_core": {"period_ang": 8.03, "in_8.03_ang_of_line": {"rings_of_3_4_5_or_7_atoms": {"5": 3}, "atoms_without_their_four_usual_neighbours": {"As bonded to 3 Al and 1 As": 2}}, "shortest_and_longest_bonds_ang": {"Al–As": [2.41, 2.55], "As–As": [2.53, 2.53]}, "least_and_greatest_bond_angle_deg": [91, 125]}, "at_the_core": {"ang_from_the_core's_middle": 1.0, "side": "the extra half-plane's (compressed)", "clean_site's_Voronoi_volume_percent_over_the_crystal's": 2.3, "electron's_potential_energy_at_the_clean_site_over_the_far_atoms'_eV": -0.42, "nearest_atoms": "2 As + 3 Al at 2.25–2.63 Å", "host_atoms_that_moved_over_0.3_bonds": 1, "Lowdin_charge_e": 0.6, "moment_added_to_the_cell_muB": 1.0, "guest's_Hirshfeld_moment_muB": 0.65, "charge_correction_eV": 0.07, "atoms": ["Ni 0.00 0.00 0.00", "As -0.50 0.03 -2.20", "As -0.45 0.06 2.33", "Al 1.69 1.03 -1.67", "Al -2.34 0.96 -0.71", "Al -0.41 -2.27 -1.27", "As 2.84 0.18 0.40", "Al 1.72 1.03 2.43", "As 0.73 -3.15 0.73", "Al -0.41 -2.32 2.75", "Al 3.00 -2.28 0.57", "As -3.74 0.20 1.18", "As -2.13 3.43 -0.39", "Al -2.49 1.04 3.17", "Al 0.23 4.22 -0.09", "As 1.48 3.45 1.99", "As -2.70 -3.12 -1.01", "As 1.48 3.46 -2.04"]}, "in_the_perfect_crystal": {"nearest_atoms": "3 As + 3 Al at 2.38–2.46 Å", "host_atoms_that_moved_over_0.3_bonds": 0, "Lowdin_charge_e": 0.46, "moment_added_to_the_cell_muB": 0.0, "relaxation_volume_from_the_cell's_pressure_ang3": 4.2, "atoms": ["Ni 0.00 0.00 0.00", "As -0.34 1.14 -2.06", "As 0.85 -2.22 0.00", "As -0.34 1.14 2.06", "Al -1.54 1.91 0.00", "Al -0.38 -1.36 -2.01", "Al -0.38 -1.36 2.01", "As 3.13 1.10 0.00", "Al 1.99 1.94 -2.02", "Al 1.99 1.94 2.02", "Al 3.15 -1.36 0.00", "As -2.69 -2.19 -2.01", "As -3.86 1.10 0.00", "As -2.69 -2.19 2.02", "Al -3.83 -1.35 0.00"]}}, "run_times": ["r²SCAN relaxation of the host alone in the dipole's cell, with a search for lower electronic states, in our DFT code (576 atoms): 28 s on one H100.", "a search of a defect's sites and shapes, with the learned potential PET-OMat, 2 runs (576 atoms): 152 to 317 s each on 16 vCPUs (Intel Xeon).", "r²SCAN relaxation of the defect in the dipole's cell, with a search for lower electronic states, in our DFT code, 33 runs (577 atoms): 49 to 150 s each on one H100.", "relaxations with a learned potential, and not DFT, 16 runs (577 atoms): 5 to 18 s each on one shared H100.", "r²SCAN relaxation of the host after the guest has left, in the dipole's cell, with a search for lower electronic states, in our DFT code, 6 runs (576 atoms): 28 to 71 s each on one H100.", "HSE06 single point of the defect in the dipole's cell, with a search for lower electronic states, in our DFT code, 5 runs (577 atoms): 97 to 237 s each on one H100.", "HSE06 single point of the host alone in the dipole's cell, with a search for lower electronic states, in our DFT code (576 atoms): 48 s on one H100.", "r²SCAN relaxation of carriers that the clean core traps, in the dipole's cell, with a search for lower electronic states, in our DFT code, 2 runs (576 atoms): 32 to 42 s each on one H100.", "HSE06 single point of carriers that the clean core traps, in the dipole's cell, with a search for lower electronic states, in our DFT code (576 atoms): 60 s on one H100.", "dielectric-dependent r²SCAN hybrid single point of the defect in the dipole's cell, with a search for lower electronic states, in our DFT code (577 atoms): 136 s on one H100.", "dielectric-dependent r²SCAN hybrid single point of the host alone in the dipole's cell, with a search for lower electronic states, in our DFT code (576 atoms): 67 s on one H100.", "r²SCAN relaxation of the host alone in the perfect supercell, with a search for lower electronic states, in our DFT code (576 atoms): 24 s on one H100.", "r²SCAN relaxation of the defect in the perfect supercell, with a search for lower electronic states, in our DFT code, 11 runs (577 atoms): 42 to 114 s each on one H100.", "HSE06 single point of the defect in the perfect supercell, with a search for lower electronic states, in our DFT code, 4 runs (577 atoms): 68 to 582 s each on one H100.", "HSE06 single point of the host alone in the perfect supercell, with a search for lower electronic states, in our DFT code (576 atoms): 50 s on one H100.", "dielectric-dependent r²SCAN hybrid single point of the defect in the perfect supercell, with a search for lower electronic states, in our DFT code (577 atoms): 90 s on one H100.", "dielectric-dependent r²SCAN hybrid single point of the host alone in the perfect supercell, with a search for lower electronic states, in our DFT code (576 atoms): 72 s on one H100."]}